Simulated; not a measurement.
{"formula": "CaMg2Ga10", "space_group": "Fmmm", "property": "Bader charges", "method": {"name": "r²SCAN, with Bader's analysis of the density", "program": "our DFT code", "known_error": "In our tests on over 100 crystals, our DFT code's and VASP's mean charges of an element differed by 0.01 e in the median, and by about 0.3 e at most, in perchlorates, where our DFT code's match a calculation with all the electrons."}, "notes": ["Sites are numbered by element in the order of the structure's list, and are given only where an element's atoms differ by 0.05 e or more.", "A Bader charge is not an oxidation state: in a salt it's usually smaller, and in an alloy it also counts how the atoms share the space.", "Our own script averages the atoms' charges, and gives any maximum of the density on a bond between two like atoms of a non-metal or metalloid to those atoms.", "Electrons between the atoms, as in an electride, count as an atom's unless the density has a maximum there."], "values": {"mean_charges_e": {"Ca": 1.4, "Mg": 1.52, "Ga": -0.44}, "charges_of_unlike_sites_e": {"Ga1": -0.15, "Ga2": -0.49, "Ga3": -0.54}, "mean_basin_volumes_Å3": {"Ca": 15.6, "Mg": 6.6, "Ga": 22.3}}, "structure": {"cell": {"a": 6.024, "b": 12.704, "c": 13.186}, "sites": [["Ca", "4a", 0, 0, 0], ["Mg", "8d", 0.25, 0, 0.25], ["Ga", "8e", 0.25, 0.25, 0], ["Ga", "16m", 0, 0.1141, 0.393], ["Ga", "16m", 0, 0.1782, 0.1759]], "relaxed_in": "r²SCAN", "starting_structure": "a calculated one from the Alexandria database"}, "ground_state": {"method": "r²SCAN", "program": "our DFT code", "energy_above_hull_meV_per_atom": 166, "magnetic_order": "none"}, "run_times": {"this_property": ["Our DFT code, r²SCAN single point with Bader charges (13 atoms, 360 k-points): 18 s on 16 vCPUs (Intel Xeon)."]}}